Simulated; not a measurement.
{"formula": "Sc5NbC4", "space_group": "C2/m", "property": "optical response and colour of a metal", "method": {"name": "r²SCAN", "program": "dft", "known_error": "In our tests on 21 metals, its reflectance near 633 nm missed the measured one by 4 percentage points in the median, but by 19 to 28 in copper, TiN and AuAl₂, and in an earlier test by 38 in VN."}, "notes": ["The spectrum is that of independent particles, without local fields or spin–orbit coupling. The free electrons' damping isn't calculated, but taken as 0.1 eV. The transitions between bands are smeared by 0.1 eV, and their lifetimes, which would smooth peaks and dips, are left out.", "A reflectance is a flat surface's at normal incidence, and the colour is that of its mirror reflection in daylight. They and ε are means over polarisations. The film is free-standing and has that mean ε, and the sunlight is AM1.5G. The sphere is far smaller than the wavelength, and a value for a range is a mean over photon energy.", "The lowest plasmon is taken as the first energy at which ε₁ rises through zero with an ε₂ under 2, or under 5 if that zero is sharp. The strongest peak of energy loss can lie far higher. Over 8 eV ε₁ often grazes zero, so the plasmon can be many eV wide, and another zero could have counted. Its energy hasn't been tested against measurement."], "values": {"unscreened_plasma_energy_of_free_electrons_eV": 1.99, "least_unscreened_plasma_energy_over_polarisations_eV": 1.49, "polarisation_of_plasmon_and_onset": "in the direction in which the crystal conducts best", "lowest_plasmon_eV": 12.73, "interband_onset_eV": null, "reflectance_percent": {"450 nm": 31, "550 nm": 42, "633 nm": 51, "650 nm": 51}, "permittivity_at_633_nm": {"ε1": -1.1, "ε2": 15}, "interband_ε2": {"0.5 eV": 35, "0.75 eV": 27, "1 eV": 20, "1.25 eV": 20, "1.5 eV": 22, "2 eV": 14, "3 eV": 8.6, "5 eV": 7.4}, "plasmonic_quality_−ε1/ε2_at_633_nm": 0.08, "colour_CIELAB": {"L*": 72, "a*": 2, "b*": 13, "C*": 13}, "sunlight_absorbed_by_an_opaque_piece_percent": 53, "daylight_through_a_10_nm_film_percent": 38, "width_of_hyperbolic_range_eV": 0.0, "absorption_of_a_small_sphere_in_water_um2_per_um3": {"400 to 700 nm": 20, "700 to 1350 nm": 5.9}, "mean_interband_ε2_from_800_to_2500_nm": 24}, "structure": {"cell": {"a": 14.276, "b": 3.264, "c": 6.582, "beta": 103.25}, "sites": [["Sc", "2a", 0, 0, 0], ["Sc", "4i", 0.3335, 0, 0.6477], ["Sc", "4i", 0.3397, 0, 0.1862], ["Nb", "2c", 0, 0, 0.5], ["C", "4i", 0.1639, 0, 0.5859], ["C", "4i", 0.4994, 0, 0.7443]], "relaxed_in": "r²SCAN", "starting_structure": "a calculated one from the Alexandria database"}, "ground_state": {"method": "r²SCAN", "program": "dft", "energy_above_hull_meV_per_atom": 18, "magnetic_order": "none"}, "notes_on_the_results": {"notes": ["The free electrons' plasma energy is 1.99 eV (2.3 along b, 2.1 at 18° from a and 1.5 at 31° from c). The plasmon is given for light polarised in the direction in which the crystal conducts best. That polarisation's ε₁ first rises through zero at 0.69 eV, but with an ε₂ of 35 that is too damped to count as a plasmon. The lowest zero that is sharp, or has little loss, is the plasmon at 12.73 eV.", "For light polarised in the direction in which the crystal conducts best, the ε₂ of the transitions between bands is already over 1 at 0.3 eV, the lowest energy that is looked at, so no onset is given. A clear window, in which it stays under 1 just above the plasmon, is looked for only where the plasmon lies under 5 eV.", "At 633 nm, by axis, ε is −2.5 + 15i at 36° from c, −2.2 + 14i along b and 1.2 + 16i at 50° from a. Depending on the polarisation, the reflectance runs from 48 to 52%, a contrast of 4 points.", "Between 0.5 and 5 eV, a small sphere of it in water absorbs with its most prominent peak at 2.61 eV, where its cross-section for each volume is 27 μm² per μm³ and ε is −0.53 + 7.9i for the polarisation that absorbs most. By 5 eV that cross-section has risen further, to 47. The sphere's plasmon needs ε₁ near −3.5 and a small ε₂.", "From 1.64 eV to 2.64 eV, ε₁ is negative for one polarisation and positive for another, and that is the widest of several such stretches. But to count as hyperbolic it has to be larger in size than ε₂ in both, and no such range is 0.05 eV wide. Within that stretch it comes nearest at 2.52 eV, where ε is −1.4 + 9.7i at 26° from a and 2.4 + 7.9i at 12° from c."]}, "run_times": {"this_property": ["r²SCAN single point with independent-particle optics (10 atoms, 450 k-points, 225-point k-mesh for the optics, 119 bands, k·p interpolation between the k-points): 28 s on 16 vCPUs (AMD EPYC)."]}}